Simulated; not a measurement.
{"formula": "TlInP2Se6", "space_group": "P-1", "property": "relaxed structure and ground state", "method": {"name": "BLYP", "program": "dft", "in_general": "The crystal is relaxed with density functional theory in a plane-wave PAW code, using BLYP, a GGA functional, with spin. DFT starts from a learned potential's guess (PET-MAD or PET-OMat) where that lies near the starting structure, and from the starting structure too where the guess goes far. A few collinear magnetic orders are tried wherever a moment survives, and the relaxation keeps the starting symmetry unless such an order lowers it. All this is at 0 K, for perfectly ordered crystals, without zero-point energy, spin–orbit coupling, a Hubbard U or long-range dispersion forces.", "caveats": ["Spin–orbit coupling, which is left out, may narrow this gap. In our tests on 202 insulators with thallium, pooled over methods from PBE and r²SCAN to hybrids and G₀W₀, it took 0.15 eV off the gap in the median, and up to 1.0."]}, "structure": {"cell": {"a": 6.812, "b": 9.108, "c": 13.555, "alpha": 109.44, "beta": 99.25, "gamma": 97.93}, "sites": [["Tl", "2i", 0.1886, 0.293, 0.0243], ["In", "2i", 0.2913, 0.0681, 0.5915], ["P", "2i", 0.1297, 0.7071, 0.2825], ["P", "2i", 0.1618, 0.949, 0.2544], ["Se", "2i", -0.029, 0.2349, 0.5567], ["Se", "2i", 0.1461, 0.9885, 0.7524], ["Se", "2i", 0.1016, 0.4766, 0.8462], ["Se", "2i", 0.2573, 0.9249, 0.1052], ["Se", "2i", 0.4355, 0.6426, 0.2926], ["Se", "2i", 0.4019, 0.1212, 0.4019]], "relaxed_in": "BLYP", "starting_structure": "a measured one from the Crystallography Open Database", "before_relaxation": {"space_group": "P-1", "cell": {"a": 6.431, "b": 7.5, "c": 12.124, "alpha": 100.55, "beta": 93.74, "gamma": 113.45}, "sites": [["Tl", "2i", 0.1888, 0.3281, 0.0387], ["In", "2i", 0.2938, 0.0696, 0.5937], ["P", "2i", 0.066, 0.6531, 0.2967], ["P", "2i", 0.1999, 0.946, 0.2467], ["Se", "2i", 0.0563, 0.285, 0.5373], ["Se", "2i", 0.0946, 0.9807, 0.7765], ["Se", "2i", 0.2043, 0.5604, 0.8306], ["Se", "2i", 0.329, 0.9095, 0.0897], ["Se", "2i", 0.3573, 0.5744, 0.3171], ["Se", "2i", 0.4689, 0.1586, 0.39]]}}, "values": {"volume_Å3_per_atom": 38.3, "density_g_per_cm3": 3.71, "formation_energy_eV_per_atom": -0.281, "band_gap_eV": 1.32, "least_direct_gap_eV": 1.44, "magnetic_order": "none"}, "measured": ["The calculation began from the structure of COD 4000513 (McGuire et al., Chemistry of Materials, 2005, doi:10.1021/cm050412c)."], "notes_on_the_results": {"notes": ["Relaxed TlInP₂Se₆: space group P-1, 20 atoms in the primitive cell, 38.30 Å³ per atom, 3.71 g/cm³", "Neighbours: Tl has 6 Se at 3.25 to 3.92 Å. In has 6 Se at 2.79 to 2.96 Å [InSe₆ octahedron, angles 84 to 103°]. P1 and P2 have 3 Se at 2.17 to 2.31 Å and 1 P at 2.34 Å. Se1 and Se6 have 1 P at 2.30 to 2.31 Å and 2 In at 2.89 to 2.96 Å. Se2 and Se5 have 1 P at 2.24 Å, 1 In at 2.79 to 2.80 Å (P–Se–In 104 to 105°) and 1 Tl at 3.74 to 3.88 Å. Se3 has 1 P at 2.18 Å and 2 Tl at 3.35 and 3.39 Å. Se4 has 1 P at 2.17 Å and 1 Tl at 3.25 Å (P–Se–Tl 89°). The shortest Tl–P distance is 3.87 Å.", "The strongest bonds, judged by their lengths, form layers, and the shortest contact between those is Tl–Se at 3.92 Å.", "DFT ends in this structure both from the starting structure and from a learned potential's guess.", "Formation energy: −0.281 eV per atom, from hcp Tl (space group P6_3/mmc), tetragonal In (space group I4/mmm), black P (space group Cmce; measured enthalpies usually start from red P or else from white P, which lies higher) and trigonal Se (space group P3_121).", "Magnetism: no moments survive from a start with parallel spins.", "Band gap (BLYP): 1.32 eV, indirect, from a point near k = (−0.4, 0.5, 0.11) to a point near k = (0.02, 0.06, 0.17). The least direct gap is 1.44 eV, at a point near k = (0, 0, 0.33). Spin–orbit coupling, which is left out, may narrow this gap. In our tests on 202 insulators with thallium, pooled over methods from PBE and r²SCAN to hybrids and G₀W₀, it took 0.15 eV off the gap in the median, and up to 1.0. Here k is in the reciprocal axes of the conventional cell."]}, "run_times": {"this_calculation": ["BLYP single point, 2 runs (20 atoms, 18 k-points, spin-polarised): 23 to 24 s each on 4 vCPUs (AMD EPYC).", "BLYP relaxation, 5 runs (20 atoms): from 8 s (18 k-points, 2 steps) to 41 s (18 k-points, 16 steps) on 16 vCPUs, summing to 1.9 min.", "BLYP single point with band energies, 3 runs (20 atoms, 18 k-points): from 9 s (bands at 15 k-points) to 33 s (bands at 70 k-points) on 16 vCPUs (AMD EPYC), summing to 54 s.", "Together these used 48 vCPU-minutes."]}}